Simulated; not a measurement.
{"formula": "Mo", "space_group": "Im-3m", "property": "barrier to an atom's migration", "of": {"atom": "Mo", "mechanism": "interstitial", "path": "the easiest"}, "method": {"name": "r²SCAN in a supercell, on paths from nudged elastic bands in the learned potential PET-MAD", "program": "The DFT code, with UPET 0.3.1 and ASE 3.30 for the paths", "known_error": "For self-interstitials in our tests, plain r²SCAN was within 0.06 eV of the measured barrier in four pure metals, and 0.8 eV above it in platinum."}, "notes": ["The barrier is the least energy, above the lowest form of one isolated interstitial, at which the hops that were found join into an endless path. The energy to make the interstitial, its binding to other defects, and zero-point motion are left out.", "The supercell has 54 atoms and repeats every 9.5 Å, with the crystal's lattice held. The interstitial is neutral, since the crystal is a metal.", "The potential's own values, the hops' lengths and the size corrections come from structures that the learned potential PET-MAD relaxed and DFT didn't. The potential was trained on r²SCAN.", "Each energy has its own size correction, for the strain between the defect and its periodic copies, which the potential finds in a cell of 216 atoms.", "The atoms may move in turn, so at the saddle the one that moves farthest needn't be in the bottleneck.", "Fixed settings of the search for hops, unless a run says otherwise: BFGS relaxes the defect's forms to 0.015 eV/Å or for 150 steps, whichever comes first. A band starts with 5 to 9 images between its ends, and has springs of 1 eV/Å² and the improved tangent. FIRE moves it to 0.3 eV/Å or for 25 steps, and then, with its top image climbing and looser limits for the others, to 0.04 eV/Å or for 80 steps. A band that passes a resting place is split there. A top image that hasn't settled is then moved on its own, by BFGS. A hop is given up if its ends relax to other places, if over 0.12 eV/Å is left on its top image, or if an atom jumps over 2.2 Å between images. In a larger cell BFGS relaxes each form and saddle to 0.01 eV/Å or for 110 steps, with a saddle kept from moving along its band. Any band still running 120 minutes into the search is stopped, and so is any relaxation at 180 minutes.", "Fixed settings of DFT's correction of a hop: it takes up to 10 quasi-Newton steps, which start from the potential's force constants and move no atom over 0.2 Å. They end once the next is predicted to change the energy by under 0.02 eV, or 0.06 after the last that is allowed, and that change is added. A saddle whose first forces reach 0.15 eV/Å (rms) is also tested by a step off it."], "caution": "Some of these results are doubtful; see the notes after them.", "structure": {"cell": {"a": 3.151}, "sites": [["Mo", "2a", 0, 0, 0]], "relaxed_in": "r²SCAN", "starting_structure": "a measured one from the Crystallography Open Database"}, "values": {"barrier_eV": 0.13, "path_crosses_the_crystal": "in all three directions", "hops_calculated_in_DFT": [{"between": "two like forms of the interstitial", "atoms_move_by_Å": [1.25, 1.1, 1.1], "saddle_above_the_lowest_form_eV": 0.13}], "neighbours_of_the_atom_that_moves_farthest": {"at_the_limiting_saddle": "3 Mo at 2.18 to 2.36 Å", "nearest_other_atom_there": "Mo at 2.60 Å"}, "size_correction_in_the_barrier_eV": -0.02, "by_the_learned_potential_alone": {"barrier_eV": 0.06, "energies_along_the_limiting_hop_without_size_correction_eV": [0.0, 0.05, 0.08, 0.04, 0.02, 0.07, 0.08, 0.06, 0.02], "limiting_hop_bows_by_Å": 0.3}}, "ground_state": {"method": "r²SCAN", "program": "dft", "energy_above_hull_meV_per_atom": 0, "magnetic_order": "none"}, "notes_on_the_results": {"notes": ["As the potential relaxes it, without DFT, the interstitial is a pair of Mo atoms 2.22 Å apart, in place of one on a site of Mo.", "In the potential, and before any correction for the cell's size, the limiting hop has a resting place on the way, 0.07 eV below the saddle.", "On the potential's interstitial and saddle, r²SCAN found forces of 0.16 eV/Å (rms). Relaxing them in r²SCAN moved atoms by up to 0.10 Å. That took 1 step for the interstitial and 3 steps for the saddle.", "In the supercell the potential has 0.08 eV for the saddle that limits its own easiest path, and on the same structures, with no atom moved, a second potential, PET-OMat, has 0.08 eV.", "The search follows a limited number of forms and hops, and can miss a lower path. Of 5 candidate hops, 3 were followed to a saddle."]}, "run_times": {"this_property": ["The learned potential PET-MAD, relaxations and nudged elastic bands for an interstitial's hops (55 atoms, at least 3 paths, minima and saddles relaxed again with 217 atoms): 3.0 min on 16 vCPUs (AMD EPYC).", "The learned potential PET-MAD, finite-difference Hessian to precondition DFT's steps, 2 runs (55 atoms): 41 to 51 s each on 4 vCPUs (AMD EPYC).", "r²SCAN single point, 7 runs (55 atoms, 54 k-points): 66 s to 3.8 min each on 16 vCPUs (Intel Xeon), summing to 15 min.", "Together these used 4.9 vCPU-hours."]}}